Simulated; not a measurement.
{"formula": "Cs2Rb2RhO4", "space_group": "C2/m", "property": "magnetic ground state among collinear orders", "method": {"name": "r²SCAN", "program": "dft", "known_error": "On insulators without a U in our tests, it told rightly whether a magnet has a net moment or is an antiferromagnet in 124 of 135, missed measured ordered moments by 0.4 μB on average, and gave an order to 9 of 22 that really have none. Its competing phases and elements may have used any of our builds. Put on one zero, their energies agreed within 0.13 meV per atom in nine of ten, but about one magnetic run in fifty ended in another state."}, "notes": ["The moments are spins alone, and a site's is that within a sphere whose radius is about 0.4 of its atom's shortest bond. That holds only a third to three quarters of a 4d or 5d ion's spin."], "caution": "Some of these results are doubtful; see the notes after them.", "values": {"magnetic_order": "antiferromagnetic", "kind_of_order_is_decided_in_this_method": true, "net_moment_μB_per_formula_unit": 0.0, "site_moments_μB": {"Rh": [1.34, -1.34], "O": [0.29, -0.29]}, "list_of_orders": [{"order": "the ground state's order (spins opposed in all of the Rh–Rh pairs at 5.87 Å and none at 6.65 Å)", "energy_meV_per_magnetic_atom": -2.4}, {"order": "spins opposed in half of the Rh–Rh pairs at 5.87 Å and none at 6.65 Å", "energy_meV_per_magnetic_atom": -1.9}, {"order": "spins opposed in half of the Rh–Rh pairs at 5.87 Å and all at 6.65 Å", "energy_meV_per_magnetic_atom": -1.2}, {"order": "spins opposed in all of the Rh–Rh pairs at 5.87 Å and all at 6.65 Å", "energy_meV_per_magnetic_atom": -0.9}, {"order": "parallel spins", "energy_meV_per_magnetic_atom": 0}]}, "structure": {"cell": {"a": 9.718, "b": 6.6, "c": 6.653, "beta": 104.42}, "sites": [["Cs", "4i", 0.1915, 0, 0.5905], ["Rb", "4i", 0.374, 0, 0.1306], ["Rh", "2a", 0, 0, 0], ["O", "8j", 0.0992, 0.2049, 0.1842]], "relaxed_in": "r²SCAN", "starting_structure": "a calculated one, made by putting other elements into a structure from the Materials Project or the Crystallography Open Database and relaxing it with the learned potential PET-OMat"}, "ground_state": {"method": "r²SCAN", "program": "dft", "energy_above_hull_meV_per_atom": 3}, "notes_on_the_results": {"notes": ["By their coarse meshes of k-points, the list's energies can be several meV off.", "Spins are opposed in all of the Rh–Rh pairs at 5.87 Å and in none at 6.60 Å. The spins form alternating (100) layers, 4.7 Å apart.", "This is the lowest state found from seven collinear starts. The list's distances and energies, per Rh, are from rougher runs with fewer k-points, on the structure relaxed from parallel spins. With the full k-points, and relaxed only where that promised a gain, this state lies 2.4 meV per Rh below parallel spins. Relaxing this order promised next to no gain, so its structure is the one to which the parallel start relaxed. The list leaves out further states, from −0.2 up.", "Without a U, the gap in r²SCAN of a compound with moments on an open d shell can be several times too narrow.", "The ground state leaves out spin–orbit coupling, which is strong on Rh, and can change or remove the moments, and with them the order and any gap."]}}